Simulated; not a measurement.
{"material": "amorphous Al₀.₉Ca₀.₁O₁.₄₅ on GaN", "family": "amorphous insulators on GaN and silicon carbide", "design": {"channel": "GaN", "host": "Al", "guest": "Ca", "share": 0.1, "nitrogen": 0}, "what": "one periodic stack of amorphous Al₀.₉Ca₀.₁O₁.₄₅ and GaN(0001), with two interfaces", "formula": "Al46Ca5Ga120H18N120O83", "method": "Quenched from the melt with the learned potential PET-MAD, and partly relaxed in r²SCAN with the channel's inner planes held. The barriers use this stack's line-up, HSE06 edges for the channel, and dielectric-dependent PBE0 edges for the vibrating glass. The channel is two mirrored halves, whose backs are capped with hydrogen and face each other across a gap.", "check_against_measurements": {"summary": "Barriers for holes were compared with 18 photoemission values from three groups, mostly of simple oxides on GaN. A change of insulator within one group's values was 0.63 eV off, against 1.03 eV for predicting no change, but among the metal oxides alone it was hardly better than predicting no change. Barriers for electrons failed the same check (1.6 eV off, no better than no change), and oxynitrides, the interface's own dipole and the other properties are unchecked.", "properties": {"barrier for holes": {"bar": "missed, with an error in a change of 0.63 eV, where 0.5 was allowed and predicting no change gives 1.03", "least_change_taken_as_resolved": "0.65 eV"}}, "failed": {"barrier for electrons": "an error in a change of 1.63 eV, against a bar of 0.50 and 1.60 for predicting no change"}}, "known_limit": "Against 12 measured cases on GaN and SiC, ten of this method's conduction edges were within about 0.8 eV, as often high as low. MgO's was about 3 eV too low, and that of an oxide of Al and Ti 1.5 eV too high. So a change in the barrier for electrons between insulators was no better than predicting none.", "caveats": ["By our own rule, a cell is partly crystallised if its cations' strongest Bragg peak is over half a perfect crystal's. Glassy ones have 0.15 to 0.4 of it, and some lie between.", "The hybrid's gaps of these glasses can miss those of real films by about 2 eV either way. Silica's is 9.9 eV against a measured 8.9 (Afanas'ev and Stesmans, 2000), and MgO's barriers on GaN are 2.3 eV for holes and 0.1 for electrons, against a measured 1.2 and 2.8 (Supardan and colleagues, 2019)."], "against_photoemission": "This very pair wasn't compared. In the check's Al₂O₃ on GaN, the insulator's conduction edge over the channel's valence edge is 0.13 eV above the median of 3 series of measurements (whose values span 0.8 eV), and the barrier for holes is within 0.1 eV of the median of 2 series of measurements (whose values span 0.8 eV). This design may miss by another amount.", "quench_ps": 13.8, "partly_crystallised": false, "strongest_bragg_peak_of_the_cations": 0.161, "barriers_ev": {"electrons": 2.226, "holes": 1.698}, "r2scan_gap_at_one_k_point_ev": 1.568, "largest_force_left_ev_angstrom": 0.061, "structure_from_learned_potential": {"lattice_angstrom": [[9.567, 5.524, 0.0], [-9.567, 5.524, 0.0], [0.0, 0.0, 47.017]], "sites_fractional": [["Ga", 0.0042, 0.5001, 0.6009], ["Ga", 0.166, 0.8316, 0.5948], ["Ga", 0.0052, 0.0039, 0.5961], ["Ga", 0.1677, 0.3333, 0.5959], ["Ga", 0.336, 0.6685, 0.5971], ["Ga", 0.3297, 0.1644, 0.5958], ["Ga", 0.5104, 0.4943, 0.5954], ["Ga", 0.6665, 0.8393, 0.594], ["Ga", 0.5038, 0.007, 0.5985], ["Ga", 0.6612, 0.3484, 0.5968], ["Ga", 0.8348, 0.6779, 0.5985], ["Ga", 0.8329, 0.1699, 0.5974], ["N", 0.1662, 0.662, 0.5835], ["N", 0.3359, 0.0009, 0.5832], ["N", 0.167, 0.1689, 0.5818], ["N", 0.3404, 0.4998, 0.5846], ["N", 0.4983, 0.839, 0.5824], ["N", 0.4922, 0.3249, 0.5802], ["N", 0.6669, 0.6702, 0.5827], ["N", 0.837, 0.0052, 0.5831], ["N", 0.6695, 0.1792, 0.5845], ["N", 0.8387, 0.5084, 0.5863], ["N", 0.999, 0.8346, 0.5822], ["N", 0.0011, 0.3356, 0.5837], ["Ga", 0.1661, 0.6652, 0.542], ["Ga", 0.3345, 0.0005, 0.5417], ["Ga", 0.1668, 0.1668, 0.541], ["Ga", 0.3345, 0.5, 0.542], ["Ga", 0.4989, 0.8344, 0.5414], ["Ga", 0.4989, 0.3317, 0.54], ["Ga", 0.6671, 0.6671, 0.5413], ["Ga", 0.8346, 0.0014, 0.5415], ["Ga", 0.6667, 0.1682, 0.5424], ["Ga", 0.8353, 0.5016, 0.5429], ["Ga", 0.9993, 0.8332, 0.5413], ["Ga", 0.9998, 0.3339, 0.5421], ["N", 0.0, 0.5, 0.5279], ["N", 0.1667, 0.8333, 0.5279], ["N", 0.0, 0.0, 0.5279], ["N", 0.1667, 0.3333, 0.5279], ["N", 0.3333, 0.6667, 0.5279], ["N", 0.3333, 0.1667, 0.5279], ["N", 0.5, 0.5, 0.5279], ["N", 0.6667, 0.8333, 0.5279], ["N", 0.5, 0.0, 0.5279], ["N", 0.6667, 0.3333, 0.5279], ["N", 0.8333, 0.6667, 0.5279], ["N", 0.8333, 0.1667, 0.5279], ["Ga", 0.0, 0.5, 0.4863], ["Ga", 0.1667, 0.8333, 0.4863], ["Ga", 0.0, 0.0, 0.4863], ["Ga", 0.1667, 0.3333, 0.4863], ["Ga", 0.3333, 0.6667, 0.4863], ["Ga", 0.3333, 0.1667, 0.4863], ["Ga", 0.5, 0.5, 0.4863], ["Ga", 0.6667, 0.8333, 0.4863], ["Ga", 0.5, 0.0, 0.4863], ["Ga", 0.6667, 0.3333, 0.4863], ["Ga", 0.8333, 0.6667, 0.4863], ["Ga", 0.8333, 0.1667, 0.4863], ["N", 0.1667, 0.6667, 0.4727], ["N", 0.3333, 1.0, 0.4727], ["N", 0.1667, 0.1667, 0.4727], ["N", 0.3333, 0.5, 0.4727], ["N", 0.5, 0.8333, 0.4727], ["N", 0.5, 0.3333, 0.4727], ["N", 0.6667, 0.6667, 0.4727], ["N", 0.8333, 1.0, 0.4727], ["N", 0.6667, 0.1667, 0.4727], ["N", 0.8333, 0.5, 0.4727], ["N", 0.0, 0.8333, 0.4727], ["N", 1.0, 0.3333, 0.4727], ["Ga", 0.1667, 0.6667, 0.431], ["Ga", 0.3333, 1.0, 0.431], ["Ga", 0.1667, 0.1667, 0.431], ["Ga", 0.3333, 0.5, 0.431], ["Ga", 0.5, 0.8333, 0.431], ["Ga", 0.5, 0.3333, 0.431], ["Ga", 0.6667, 0.6667, 0.431], ["Ga", 0.8333, 1.0, 0.431], ["Ga", 0.6667, 0.1667, 0.431], ["Ga", 0.8333, 0.5, 0.431], ["Ga", 0.0, 0.8333, 0.431], ["Ga", 1.0, 0.3333, 0.431], ["N", 0.0, 0.5, 0.4174], ["N", 0.1667, 0.8333, 0.4174], ["N", 0.0, 0.0, 0.4174], ["N", 0.1667, 0.3333, 0.4174], ["N", 0.3333, 0.6667, 0.4174], ["N", 0.3333, 0.1667, 0.4174], ["N", 0.5, 0.5, 0.4174], ["N", 0.6667, 0.8333, 0.4174], ["N", 0.5, 0.0, 0.4174], ["N", 0.6667, 0.3333, 0.4174], ["N", 0.8333, 0.6667, 0.4174], ["N", 0.8333, 0.1667, 0.4174], ["Ga", 0.0, 0.5, 0.3758], ["Ga", 0.1667, 0.8333, 0.3758], ["Ga", 0.0, 0.0, 0.3758], ["Ga", 0.1667, 0.3333, 0.3758], ["Ga", 0.3333, 0.6667, 0.3758], ["Ga", 0.3333, 0.1667, 0.3758], ["Ga", 0.5, 0.5, 0.3758], ["Ga", 0.6667, 0.8333, 0.3758], ["Ga", 0.5, 0.0, 0.3758], ["Ga", 0.6667, 0.3333, 0.3758], ["Ga", 0.8333, 0.6667, 0.3758], ["Ga", 0.8333, 0.1667, 0.3758], ["N", 0.1667, 0.6667, 0.3622], ["N", 0.3333, 1.0, 0.3622], ["N", 0.1667, 0.1667, 0.3622], ["N", 0.3333, 0.5, 0.3622], ["N", 0.5, 0.8333, 0.3622], ["N", 0.5, 0.3333, 0.3622], ["N", 0.6667, 0.6667, 0.3622], ["N", 0.8333, 1.0, 0.3622], ["N", 0.6667, 0.1667, 0.3622], ["N", 0.8333, 0.5, 0.3622], ["N", 0.0, 0.8333, 0.3622], ["N", 1.0, 0.3333, 0.3622], ["H", 0.3333, 1.0, 0.3405], ["H", 0.1667, 0.1667, 0.3405], ["H", 0.3333, 0.5, 0.3405], ["H", 0.5, 0.8333, 0.3405], ["H", 0.6667, 0.6667, 0.3405], ["H", 0.6667, 0.1667, 0.3405], ["H", 0.8333, 0.5, 0.3405], ["H", 0.0, 0.8333, 0.3405], ["H", 1.0, 0.3333, 0.3405], ["Ga", 0.0047, 0.5082, 0.0029], ["Ga", 0.1678, 0.8332, 0.9995], ["Ga", 0.0028, 0.0006, 0.9981], ["Ga", 0.1626, 0.3363, 0.0041], ["Ga", 0.3378, 0.671, 0.9988], ["Ga", 0.3325, 0.1764, 0.9983], ["Ga", 0.5054, 0.5078, 0.0017], ["Ga", 0.6738, 0.8385, 0.9999], ["Ga", 0.5013, 0.0032, 0.9989], ["Ga", 0.6707, 0.3395, 0.0037], ["Ga", 0.8367, 0.6713, 0.0033], ["Ga", 0.8332, 0.1716, 0.0009], ["N", 0.1738, 0.6697, 0.0147], ["N", 0.3345, 0.0081, 0.0115], ["N", 0.1646, 0.1674, 0.0134], ["N", 0.3352, 0.5025, 0.0143], ["N", 0.5053, 0.8383, 0.0128], ["N", 0.4996, 0.3368, 0.0132], ["N", 0.669, 0.6707, 0.0151], ["N", 0.8394, 0.0068, 0.0125], ["N", 0.6669, 0.1691, 0.0146], ["N", 0.8371, 0.5053, 0.016], ["N", 0.0042, 0.8392, 0.0142], ["N", 0.9968, 0.3364, 0.0152], ["Ga", 0.1685, 0.6675, 0.0556], ["Ga", 0.3337, 0.0013, 0.0541], ["Ga", 0.1662, 0.1654, 0.0552], ["Ga", 0.334, 0.5014, 0.0556], ["Ga", 0.5007, 0.834, 0.0546], ["Ga", 0.4989, 0.3332, 0.0554], ["Ga", 0.6667, 0.6673, 0.0561], ["Ga", 0.8346, 0.0008, 0.0548], ["Ga", 0.6664, 0.1659, 0.0557], ["Ga", 0.8342, 0.5008, 0.0567], ["Ga", 0.0015, 0.8348, 0.0554], ["Ga", 0.9989, 0.3334, 0.0563], ["N", 0.0, 0.5, 0.0689], ["N", 0.1667, 0.8333, 0.0689], ["N", 0.0, 0.0, 0.0689], ["N", 0.1667, 0.3333, 0.0689], ["N", 0.3333, 0.6667, 0.0689], ["N", 0.3333, 0.1667, 0.0689], ["N", 0.5, 0.5, 0.0689], ["N", 0.6667, 0.8333, 0.0689], ["N", 0.5, 0.0, 0.0689], ["N", 0.6667, 0.3333, 0.0689], ["N", 0.8333, 0.6667, 0.0689], ["N", 0.8333, 0.1667, 0.0689], ["Ga", 0.0, 0.5, 0.1105], ["Ga", 0.1667, 0.8333, 0.1105], ["Ga", 0.0, 0.0, 0.1105], ["Ga", 0.1667, 0.3333, 0.1105], ["Ga", 0.3333, 0.6667, 0.1105], ["Ga", 0.3333, 0.1667, 0.1105], ["Ga", 0.5, 0.5, 0.1105], ["Ga", 0.6667, 0.8333, 0.1105], ["Ga", 0.5, 0.0, 0.1105], ["Ga", 0.6667, 0.3333, 0.1105], ["Ga", 0.8333, 0.6667, 0.1105], ["Ga", 0.8333, 0.1667, 0.1105], ["N", 0.1667, 0.6667, 0.1241], ["N", 0.3333, 1.0, 0.1241], ["N", 0.1667, 0.1667, 0.1241], ["N", 0.3333, 0.5, 0.1241], ["N", 0.5, 0.8333, 0.1241], ["N", 0.5, 0.3333, 0.1241], ["N", 0.6667, 0.6667, 0.1241], ["N", 0.8333, 1.0, 0.1241], ["N", 0.6667, 0.1667, 0.1241], ["N", 0.8333, 0.5, 0.1241], ["N", 0.0, 0.8333, 0.1241], ["N", 1.0, 0.3333, 0.1241], ["Ga", 0.1667, 0.6667, 0.1657], ["Ga", 0.3333, 1.0, 0.1657], ["Ga", 0.1667, 0.1667, 0.1657], ["Ga", 0.3333, 0.5, 0.1657], ["Ga", 0.5, 0.8333, 0.1657], ["Ga", 0.5, 0.3333, 0.1657], ["Ga", 0.6667, 0.6667, 0.1657], ["Ga", 0.8333, 1.0, 0.1657], ["Ga", 0.6667, 0.1667, 0.1657], ["Ga", 0.8333, 0.5, 0.1657], ["Ga", 0.0, 0.8333, 0.1657], ["Ga", 1.0, 0.3333, 0.1657], ["N", 0.0, 0.5, 0.1793], ["N", 0.1667, 0.8333, 0.1793], ["N", 0.0, 0.0, 0.1793], ["N", 0.1667, 0.3333, 0.1793], ["N", 0.3333, 0.6667, 0.1793], ["N", 0.3333, 0.1667, 0.1793], ["N", 0.5, 0.5, 0.1793], ["N", 0.6667, 0.8333, 0.1793], ["N", 0.5, 0.0, 0.1793], ["N", 0.6667, 0.3333, 0.1793], ["N", 0.8333, 0.6667, 0.1793], ["N", 0.8333, 0.1667, 0.1793], ["Ga", 0.0, 0.5, 0.221], ["Ga", 0.1667, 0.8333, 0.221], ["Ga", 0.0, 0.0, 0.221], ["Ga", 0.1667, 0.3333, 0.221], ["Ga", 0.3333, 0.6667, 0.221], ["Ga", 0.3333, 0.1667, 0.221], ["Ga", 0.5, 0.5, 0.221], ["Ga", 0.6667, 0.8333, 0.221], ["Ga", 0.5, 0.0, 0.221], ["Ga", 0.6667, 0.3333, 0.221], ["Ga", 0.8333, 0.6667, 0.221], ["Ga", 0.8333, 0.1667, 0.221], ["N", 0.1667, 0.6667, 0.2346], ["N", 0.3333, 1.0, 0.2346], ["N", 0.1667, 0.1667, 0.2346], ["N", 0.3333, 0.5, 0.2346], ["N", 0.5, 0.8333, 0.2346], ["N", 0.5, 0.3333, 0.2346], ["N", 0.6667, 0.6667, 0.2346], ["N", 0.8333, 1.0, 0.2346], ["N", 0.6667, 0.1667, 0.2346], ["N", 0.8333, 0.5, 0.2346], ["N", 0.0, 0.8333, 0.2346], ["N", 1.0, 0.3333, 0.2346], ["H", 0.3333, 1.0, 0.2563], ["H", 0.1667, 0.1667, 0.2563], ["H", 0.3333, 0.5, 0.2563], ["H", 0.5, 0.8333, 0.2563], ["H", 0.6667, 0.6667, 0.2563], ["H", 0.6667, 0.1667, 0.2563], ["H", 0.8333, 0.5, 0.2563], ["H", 0.0, 0.8333, 0.2563], ["H", 1.0, 0.3333, 0.2563], ["O", 0.1168, 0.0241, 0.8667], ["Al", 0.5085, 0.7282, 0.652], ["O", 0.3166, 0.4326, 0.7574], ["O", 0.6041, 0.0114, 0.8197], ["O", 0.7411, 0.517, 0.6836], ["O", 0.3004, 0.2259, 0.9588], ["Al", 0.0853, 0.3271, 0.8375], ["Al", 0.9988, 0.3503, 0.9483], ["Al", 0.3312, 0.9644, 0.7391], ["O", 0.1644, 0.8437, 0.7284], ["Al", 0.4835, 0.4244, 0.7601], ["Al", 0.6527, 0.5838, 0.8562], ["Al", 0.3602, 0.2357, 0.7025], ["O", 0.5487, 0.6073, 0.6683], ["O", 0.8269, 0.487, 0.9129], ["Al", 0.365, 0.1183, 0.797], ["Al", 0.9564, 0.7583, 0.8325], ["Al", 0.9937, 0.0575, 0.8842], ["O", 0.9998, 0.013, 0.7215], ["Al", 0.7501, 0.3207, 0.7634], ["Al", 0.6461, 0.3236, 0.8281], ["Al", 0.69, 0.0085, 0.6565], ["Al", 0.6687, 0.1114, 0.7236], ["O", 0.0139, 0.2693, 0.6874], ["O", 0.4778, 0.9425, 0.7274], ["Ca", 0.1132, 0.4127, 0.7322], ["Al", 0.6775, 0.3452, 0.893], ["O", 0.5309, 0.8493, 0.6777], ["O", 0.9018, 0.6279, 0.8039], ["O", 0.6778, 0.2643, 0.8608], ["O", 0.8368, 0.2047, 0.9607], ["O", 0.8371, 0.9357, 0.9001], ["O", 0.6483, 0.4105, 0.7679], ["O", 0.774, 0.3478, 0.8041], ["Ca", 0.7104, 0.8837, 0.8173], ["O", 0.3193, 0.9583, 0.6748], ["O", 0.6076, 0.6059, 0.7769], ["Al", 0.079, 0.0724, 0.8308], ["O", 0.3114, 0.1618, 0.635], ["Al", 0.3192, 0.3962, 0.9506], ["O", 0.3875, 0.9998, 0.8658], ["O", 0.6255, 0.4697, 0.8847], ["O", 0.9446, 0.4348, 0.7637], ["O", 0.3058, 0.1074, 0.7292], ["Al", 0.5596, 0.0653, 0.851], ["Al", 0.9087, 0.8759, 0.6572], ["O", 0.216, 0.0377, 0.8187], ["Al", 0.7205, 0.5508, 0.7918], ["Al", 0.8418, 0.5105, 0.9503], ["O", 0.8129, 0.7164, 0.6377], ["Ca", 0.1164, 0.5941, 0.8675], ["O", 0.5353, 0.035, 0.961], ["Al", 0.444, 0.5375, 0.7012], ["O", 0.3665, 0.2612, 0.7803], ["O", 0.9832, 0.4908, 0.9631], ["Al", 0.8657, 0.8151, 0.9413], ["O", 0.1142, 0.781, 0.847], ["O", 0.5043, 0.4129, 0.7218], ["O", 0.7134, 0.2974, 0.7253], ["O", 0.6968, 0.3545, 0.9646], ["O", 0.1916, 0.4281, 0.8657], ["Al", 0.5827, 0.6818, 0.9417], ["Al", 0.9268, 0.0922, 0.6982], ["O", 0.0316, 0.8606, 0.6787], ["O", 0.6292, 0.729, 0.8584], ["O", 0.5189, 0.7537, 0.9147], ["O", 0.3471, 0.6658, 0.6359], ["O", 0.5564, 0.7039, 0.7256], ["Al", 0.3372, 0.6573, 0.9249], ["O", 0.1472, 0.309, 0.6358], ["O", 0.6355, 0.4823, 0.8257], ["O", 0.6674, 0.1326, 0.7636], ["Al", 0.9128, 0.0386, 0.7509], ["Al", 0.9466, 0.4816, 0.7992], ["O", 0.1553, 0.2504, 0.8144], ["Ca", 0.1956, 0.7053, 0.6647], ["O", 0.9325, 0.9014, 0.8242], ["Al", 0.1222, 0.9593, 0.71], ["O", 0.8405, 0.1674, 0.6372], ["Al", 0.1464, 0.811, 0.9279], ["O", 0.1497, 0.3542, 0.9646], ["Al", 0.8163, 0.6341, 0.8989], ["Al", 0.1888, 0.9769, 0.6539], ["O", 0.6057, 0.4517, 0.626], ["Al", 0.4637, 0.7865, 0.7113], ["Al", 0.6266, 0.7601, 0.7598], ["O", 0.3071, 0.4778, 0.9191], ["O", 0.8453, 0.6604, 0.9645], ["Al", 0.2277, 0.9629, 0.8523], ["O", 0.5492, 0.0403, 0.6367], ["O", 0.0372, 0.0004, 0.6344], ["O", 0.1621, 0.7899, 0.9633], ["O", 0.8144, 0.0824, 0.7265], ["O", 0.2356, 0.7257, 0.9107], ["O", 0.8288, 0.9676, 0.6726], ["O", 0.3293, 0.3664, 0.6848], ["Al", 0.656, 0.8512, 0.8868], ["O", 0.6522, 0.8557, 0.6324], ["O", 0.0442, 0.4558, 0.8255], ["Al", 0.6725, 0.1939, 0.9497], ["O", 0.3745, 0.6699, 0.9611], ["O", 0.9867, 0.1538, 0.8541], ["O", 0.8414, 0.6679, 0.8618], ["O", 0.7991, 0.8902, 0.7696], ["O", 0.5394, 0.8284, 0.7788], ["O", 0.1208, 0.1817, 0.9106], ["Al", 0.6424, 0.3763, 0.7041], ["Al", 0.5447, 0.988, 0.784], ["O", 0.1983, 0.1134, 0.6822], ["O", 0.3204, 0.6113, 0.7038], ["Al", 0.2371, 0.2463, 0.6562], ["O", 0.1598, 0.8299, 0.6327], ["O", 0.0502, 0.1997, 0.7626], ["O", 0.0235, 0.3749, 0.9126], ["O", 0.0192, 0.4749, 0.64], ["O", 0.4949, 0.1725, 0.8221], ["O", 0.2419, 0.9923, 0.922], ["O", 0.014, 0.9787, 0.9574], ["O", 0.6102, 0.9762, 0.8772], ["O", 0.385, 0.9951, 0.7762], ["O", 0.6197, 0.2063, 0.916], ["Al", 0.9975, 0.3122, 0.6515], ["Al", 0.2148, 0.2814, 0.7781], ["Ca", 0.4496, 0.9803, 0.9106], ["Al", 0.4949, 0.0804, 0.6696], ["O", 0.6574, 0.1066, 0.6852], ["Al", 0.1577, 0.3547, 0.899], ["Al", 0.6786, 0.5654, 0.6554], ["O", 0.7147, 0.8191, 0.9625], ["O", 0.504, 0.235, 0.685], ["Al", 0.1726, 0.0895, 0.9359], ["O", 0.7161, 0.6825, 0.9206], ["O", 0.9741, 0.7667, 0.9171], ["O", 0.4939, 0.515, 0.9614]]}, "structure_after_r2scan": {"lattice_angstrom": [[9.567, 5.524, 0.0], [-9.567, 5.524, 0.0], [0.0, 0.0, 47.017]], "sites_fractional": [["Ga", 0.0028, 0.4966, 0.6006], ["Ga", 0.1649, 0.8287, 0.5947], ["Ga", 0.0035, 0.0005, 0.5961], ["Ga", 0.1662, 0.3301, 0.5959], ["Ga", 0.3352, 0.6659, 0.5969], ["Ga", 0.3283, 0.1617, 0.5957], ["Ga", 0.5091, 0.4911, 0.5952], ["Ga", 0.6649, 0.8359, 0.5941], ["Ga", 0.5024, 0.004, 0.5984], ["Ga", 0.6599, 0.345, 0.5968], ["Ga", 0.8335, 0.6744, 0.5985], ["Ga", 0.8313, 0.1667, 0.5974], ["N", 0.1654, 0.6592, 0.5834], ["N", 0.3348, 0.9985, 0.5831], ["N", 0.1654, 0.166, 0.5818], ["N", 0.339, 0.4968, 0.5846], ["N", 0.4974, 0.8366, 0.5823], ["N", 0.4913, 0.3222, 0.58], ["N", 0.6658, 0.6672, 0.5827], ["N", 0.8353, 0.0021, 0.5831], ["N", 0.6682, 0.1762, 0.5845], ["N", 0.8375, 0.5056, 0.5861], ["N", 0.9977, 0.8317, 0.5821], ["N", 0.9998, 0.3323, 0.5836], ["Ga", 0.166, 0.6648, 0.5421], ["Ga", 0.3345, 0.0003, 0.5418], ["Ga", 0.1667, 0.1666, 0.5411], ["Ga", 0.3343, 0.4995, 0.5422], ["Ga", 0.4988, 0.8342, 0.5415], ["Ga", 0.4987, 0.3314, 0.54], ["Ga", 0.6671, 0.6669, 0.5414], ["Ga", 0.8345, 0.0011, 0.5416], ["Ga", 0.6666, 0.168, 0.5425], ["Ga", 0.8351, 0.5014, 0.5429], ["Ga", 0.9991, 0.8329, 0.5413], ["Ga", 0.9996, 0.3335, 0.5421], ["N", 0.0, 0.5, 0.5279], ["N", 0.1667, 0.8333, 0.5279], ["N", 0.0, 0.0, 0.5279], ["N", 0.1667, 0.3333, 0.5279], ["N", 0.3333, 0.6667, 0.5279], ["N", 0.3333, 0.1667, 0.5279], ["N", 0.5, 0.5, 0.5279], ["N", 0.6667, 0.8333, 0.5279], ["N", 0.5, 0.0, 0.5279], ["N", 0.6667, 0.3333, 0.5279], ["N", 0.8333, 0.6667, 0.5279], ["N", 0.8333, 0.1667, 0.5279], ["Ga", 0.0, 0.5, 0.4863], ["Ga", 0.1667, 0.8333, 0.4863], ["Ga", 0.0, 0.0, 0.4863], ["Ga", 0.1667, 0.3333, 0.4863], ["Ga", 0.3333, 0.6667, 0.4863], ["Ga", 0.3333, 0.1667, 0.4863], ["Ga", 0.5, 0.5, 0.4863], ["Ga", 0.6667, 0.8333, 0.4863], ["Ga", 0.5, 0.0, 0.4863], ["Ga", 0.6667, 0.3333, 0.4863], ["Ga", 0.8333, 0.6667, 0.4863], ["Ga", 0.8333, 0.1667, 0.4863], ["N", 0.1667, 0.6667, 0.4727], ["N", 0.3333, 1.0, 0.4727], ["N", 0.1667, 0.1667, 0.4727], ["N", 0.3333, 0.5, 0.4727], ["N", 0.5, 0.8333, 0.4727], ["N", 0.5, 0.3333, 0.4727], ["N", 0.6667, 0.6667, 0.4727], ["N", 0.8333, 1.0, 0.4727], ["N", 0.6667, 0.1667, 0.4727], ["N", 0.8333, 0.5, 0.4727], ["N", 0.0, 0.8333, 0.4727], ["N", 1.0, 0.3333, 0.4727], ["Ga", 0.1667, 0.6667, 0.431], ["Ga", 0.3333, 1.0, 0.431], ["Ga", 0.1667, 0.1667, 0.431], ["Ga", 0.3333, 0.5, 0.431], ["Ga", 0.5, 0.8333, 0.431], ["Ga", 0.5, 0.3333, 0.431], ["Ga", 0.6667, 0.6667, 0.431], ["Ga", 0.8333, 1.0, 0.431], ["Ga", 0.6667, 0.1667, 0.431], ["Ga", 0.8333, 0.5, 0.431], ["Ga", 0.0, 0.8333, 0.431], ["Ga", 1.0, 0.3333, 0.431], ["N", 0.0, 0.5, 0.4174], ["N", 0.1667, 0.8333, 0.4174], ["N", 0.0, 0.0, 0.4174], ["N", 0.1667, 0.3333, 0.4174], ["N", 0.3333, 0.6667, 0.4174], ["N", 0.3333, 0.1667, 0.4174], ["N", 0.5, 0.5, 0.4174], ["N", 0.6667, 0.8333, 0.4174], ["N", 0.5, 0.0, 0.4174], ["N", 0.6667, 0.3333, 0.4174], ["N", 0.8333, 0.6667, 0.4174], ["N", 0.8333, 0.1667, 0.4174], ["Ga", 0.0, 0.5, 0.3758], ["Ga", 0.1667, 0.8333, 0.3758], ["Ga", 0.0, 0.0, 0.3758], ["Ga", 0.1667, 0.3333, 0.3758], ["Ga", 0.3333, 0.6667, 0.3758], ["Ga", 0.3333, 0.1667, 0.3758], ["Ga", 0.5, 0.5, 0.3758], ["Ga", 0.6667, 0.8333, 0.3758], ["Ga", 0.5, 0.0, 0.3758], ["Ga", 0.6667, 0.3333, 0.3758], ["Ga", 0.8333, 0.6667, 0.3758], ["Ga", 0.8333, 0.1667, 0.3758], ["N", 0.1667, 0.6667, 0.3622], ["N", 0.3333, 1.0, 0.3622], ["N", 0.1667, 0.1667, 0.3622], ["N", 0.3333, 0.5, 0.3622], ["N", 0.5, 0.8333, 0.3622], ["N", 0.5, 0.3333, 0.3622], ["N", 0.6667, 0.6667, 0.3622], ["N", 0.8333, 1.0, 0.3622], ["N", 0.6667, 0.1667, 0.3622], ["N", 0.8333, 0.5, 0.3622], ["N", 0.0, 0.8333, 0.3622], ["N", 1.0, 0.3333, 0.3622], ["H", 0.3333, 1.0, 0.3405], ["H", 0.1667, 0.1667, 0.3405], ["H", 0.3333, 0.5, 0.3405], ["H", 0.5, 0.8333, 0.3405], ["H", 0.6667, 0.6667, 0.3405], ["H", 0.6667, 0.1667, 0.3405], ["H", 0.8333, 0.5, 0.3405], ["H", 0.0, 0.8333, 0.3405], ["H", 1.0, 0.3333, 0.3405], ["Ga", 0.0033, 0.5055, 0.0023], ["Ga", 0.1658, 0.8298, 0.9989], ["Ga", 0.0015, 0.9971, 0.9973], ["Ga", 0.161, 0.3333, 0.004], ["Ga", 0.3355, 0.6679, 0.9987], ["Ga", 0.3312, 0.1731, 0.9982], ["Ga", 0.5037, 0.5051, 0.0014], ["Ga", 0.6721, 0.8353, 0.9988], ["Ga", 0.4994, 0.9998, 0.9988], ["Ga", 0.6693, 0.337, 0.0032], ["Ga", 0.8354, 0.669, 0.002], ["Ga", 0.8318, 0.1686, 0.0007], ["N", 0.1719, 0.6671, 0.0145], ["N", 0.3326, 0.0049, 0.0114], ["N", 0.1631, 0.1645, 0.0132], ["N", 0.3337, 0.4996, 0.0142], ["N", 0.5042, 0.8352, 0.0126], ["N", 0.4986, 0.3344, 0.0131], ["N", 0.668, 0.6686, 0.0146], ["N", 0.838, 0.0034, 0.0119], ["N", 0.6659, 0.1669, 0.0144], ["N", 0.836, 0.5034, 0.0155], ["N", 0.0025, 0.8363, 0.0138], ["N", 0.9956, 0.3341, 0.0151], ["Ga", 0.1682, 0.6671, 0.0554], ["Ga", 0.3333, 0.0008, 0.054], ["Ga", 0.1658, 0.1649, 0.0551], ["Ga", 0.3338, 0.5012, 0.0555], ["Ga", 0.5007, 0.8336, 0.0544], ["Ga", 0.4988, 0.333, 0.0553], ["Ga", 0.6669, 0.6672, 0.0557], ["Ga", 0.8344, 0.0002, 0.0544], ["Ga", 0.6663, 0.1658, 0.0555], ["Ga", 0.8341, 0.5009, 0.0563], ["Ga", 0.001, 0.8344, 0.055], ["Ga", 0.9987, 0.3334, 0.0562], ["N", 0.0, 0.5, 0.0689], ["N", 0.1667, 0.8333, 0.0689], ["N", 0.0, 0.0, 0.0689], ["N", 0.1667, 0.3333, 0.0689], ["N", 0.3333, 0.6667, 0.0689], ["N", 0.3333, 0.1667, 0.0689], ["N", 0.5, 0.5, 0.0689], ["N", 0.6667, 0.8333, 0.0689], ["N", 0.5, 0.0, 0.0689], ["N", 0.6667, 0.3333, 0.0689], ["N", 0.8333, 0.6667, 0.0689], ["N", 0.8333, 0.1667, 0.0689], ["Ga", 0.0, 0.5, 0.1105], ["Ga", 0.1667, 0.8333, 0.1105], ["Ga", 0.0, 0.0, 0.1105], ["Ga", 0.1667, 0.3333, 0.1105], ["Ga", 0.3333, 0.6667, 0.1105], ["Ga", 0.3333, 0.1667, 0.1105], ["Ga", 0.5, 0.5, 0.1105], ["Ga", 0.6667, 0.8333, 0.1105], ["Ga", 0.5, 0.0, 0.1105], ["Ga", 0.6667, 0.3333, 0.1105], ["Ga", 0.8333, 0.6667, 0.1105], ["Ga", 0.8333, 0.1667, 0.1105], ["N", 0.1667, 0.6667, 0.1241], ["N", 0.3333, 1.0, 0.1241], ["N", 0.1667, 0.1667, 0.1241], ["N", 0.3333, 0.5, 0.1241], ["N", 0.5, 0.8333, 0.1241], ["N", 0.5, 0.3333, 0.1241], ["N", 0.6667, 0.6667, 0.1241], ["N", 0.8333, 1.0, 0.1241], ["N", 0.6667, 0.1667, 0.1241], ["N", 0.8333, 0.5, 0.1241], ["N", 0.0, 0.8333, 0.1241], ["N", 1.0, 0.3333, 0.1241], ["Ga", 0.1667, 0.6667, 0.1657], ["Ga", 0.3333, 1.0, 0.1657], ["Ga", 0.1667, 0.1667, 0.1657], ["Ga", 0.3333, 0.5, 0.1657], ["Ga", 0.5, 0.8333, 0.1657], ["Ga", 0.5, 0.3333, 0.1657], ["Ga", 0.6667, 0.6667, 0.1657], ["Ga", 0.8333, 1.0, 0.1657], ["Ga", 0.6667, 0.1667, 0.1657], ["Ga", 0.8333, 0.5, 0.1657], ["Ga", 0.0, 0.8333, 0.1657], ["Ga", 1.0, 0.3333, 0.1657], ["N", 0.0, 0.5, 0.1793], ["N", 0.1667, 0.8333, 0.1793], ["N", 0.0, 0.0, 0.1793], ["N", 0.1667, 0.3333, 0.1793], ["N", 0.3333, 0.6667, 0.1793], ["N", 0.3333, 0.1667, 0.1793], ["N", 0.5, 0.5, 0.1793], ["N", 0.6667, 0.8333, 0.1793], ["N", 0.5, 0.0, 0.1793], ["N", 0.6667, 0.3333, 0.1793], ["N", 0.8333, 0.6667, 0.1793], ["N", 0.8333, 0.1667, 0.1793], ["Ga", 0.0, 0.5, 0.221], ["Ga", 0.1667, 0.8333, 0.221], ["Ga", 0.0, 0.0, 0.221], ["Ga", 0.1667, 0.3333, 0.221], ["Ga", 0.3333, 0.6667, 0.221], ["Ga", 0.3333, 0.1667, 0.221], ["Ga", 0.5, 0.5, 0.221], ["Ga", 0.6667, 0.8333, 0.221], ["Ga", 0.5, 0.0, 0.221], ["Ga", 0.6667, 0.3333, 0.221], ["Ga", 0.8333, 0.6667, 0.221], ["Ga", 0.8333, 0.1667, 0.221], ["N", 0.1667, 0.6667, 0.2346], ["N", 0.3333, 1.0, 0.2346], ["N", 0.1667, 0.1667, 0.2346], ["N", 0.3333, 0.5, 0.2346], ["N", 0.5, 0.8333, 0.2346], ["N", 0.5, 0.3333, 0.2346], ["N", 0.6667, 0.6667, 0.2346], ["N", 0.8333, 1.0, 0.2346], ["N", 0.6667, 0.1667, 0.2346], ["N", 0.8333, 0.5, 0.2346], ["N", 0.0, 0.8333, 0.2346], ["N", 1.0, 0.3333, 0.2346], ["H", 0.3333, 1.0, 0.2563], ["H", 0.1667, 0.1667, 0.2563], ["H", 0.3333, 0.5, 0.2563], ["H", 0.5, 0.8333, 0.2563], ["H", 0.6667, 0.6667, 0.2563], ["H", 0.6667, 0.1667, 0.2563], ["H", 0.8333, 0.5, 0.2563], ["H", 0.0, 0.8333, 0.2563], ["H", 1.0, 0.3333, 0.2563], ["O", 0.1105, 0.0078, 0.8667], ["Al", 0.5055, 0.7204, 0.6522], ["O", 0.3123, 0.4202, 0.7574], ["O", 0.598, 0.9961, 0.8196], ["O", 0.7366, 0.5064, 0.6835], ["O", 0.2995, 0.219, 0.9586], ["Al", 0.077, 0.3099, 0.8377], ["Al", 0.9969, 0.3438, 0.9481], ["Al", 0.326, 0.9531, 0.7392], ["O", 0.1593, 0.8326, 0.7284], ["Al", 0.4782, 0.4115, 0.7602], ["Al", 0.6486, 0.5707, 0.8562], ["Al", 0.3563, 0.2265, 0.7026], ["O", 0.5447, 0.5984, 0.6682], ["O", 0.8247, 0.4771, 0.9127], ["Al", 0.3605, 0.106, 0.7972], ["Al", 0.9525, 0.7442, 0.832], ["Al", 0.9924, 0.0454, 0.8847], ["O", 0.994, 0.0013, 0.7212], ["Al", 0.7441, 0.3074, 0.7634], ["Al", 0.641, 0.3113, 0.8284], ["Al", 0.6869, 0.0007, 0.6566], ["Al", 0.6642, 0.1006, 0.7237], ["O", 0.0106, 0.2604, 0.6873], ["O", 0.4727, 0.9323, 0.727], ["Ca", 0.1088, 0.4015, 0.7329], ["Al", 0.6767, 0.3343, 0.8927], ["O", 0.5275, 0.8407, 0.6779], ["O", 0.8964, 0.6139, 0.8035], ["O", 0.6747, 0.2509, 0.8606], ["O", 0.8345, 0.1991, 0.9605], ["O", 0.8381, 0.9234, 0.9024], ["O", 0.6417, 0.3968, 0.7676], ["O", 0.7678, 0.3356, 0.8041], ["Ca", 0.7047, 0.8699, 0.8169], ["O", 0.3163, 0.9504, 0.6744], ["O", 0.6036, 0.5937, 0.7766], ["Al", 0.0725, 0.0561, 0.8308], ["O", 0.3071, 0.1571, 0.6347], ["Al", 0.3161, 0.3879, 0.9504], ["O", 0.3838, 0.9842, 0.8655], ["O", 0.6218, 0.4555, 0.8842], ["O", 0.9387, 0.4204, 0.7635], ["O", 0.3008, 0.0958, 0.7288], ["Al", 0.5568, 0.0522, 0.8509], ["Al", 0.9064, 0.8683, 0.6573], ["O", 0.2111, 0.024, 0.8188], ["Al", 0.7149, 0.5367, 0.7916], ["Al", 0.8394, 0.5051, 0.95], ["O", 0.8104, 0.709, 0.6378], ["Ca", 0.1281, 0.5897, 0.8652], ["O", 0.5323, 0.029, 0.961], ["Al", 0.44, 0.5278, 0.7013], ["O", 0.3607, 0.2479, 0.7803], ["O", 0.9806, 0.4842, 0.9626], ["Al", 0.8623, 0.8171, 0.9381], ["O", 0.1114, 0.7681, 0.8461], ["O", 0.5003, 0.4027, 0.7217], ["O", 0.7084, 0.2855, 0.7253], ["O", 0.6942, 0.3484, 0.9641], ["O", 0.1877, 0.4126, 0.8652], ["Al", 0.5813, 0.6711, 0.9411], ["Al", 0.9235, 0.0836, 0.6982], ["O", 0.0297, 0.8524, 0.6784], ["O", 0.6274, 0.7175, 0.8588], ["O", 0.5143, 0.7412, 0.9145], ["O", 0.3457, 0.6613, 0.6356], ["O", 0.5531, 0.6933, 0.7252], ["Al", 0.3329, 0.6481, 0.9252], ["O", 0.1435, 0.3022, 0.6356], ["O", 0.6299, 0.4697, 0.8256], ["O", 0.6615, 0.1194, 0.7636], ["Al", 0.9082, 0.0274, 0.7508], ["Al", 0.9412, 0.4673, 0.7992], ["O", 0.1452, 0.2329, 0.8142], ["Ca", 0.1944, 0.7006, 0.6648], ["O", 0.9267, 0.8859, 0.8236], ["Al", 0.1182, 0.9491, 0.7102], ["O", 0.8378, 0.1616, 0.6371], ["Al", 0.1428, 0.8025, 0.9274], ["O", 0.1469, 0.3466, 0.9644], ["Al", 0.8142, 0.6229, 0.8984], ["Al", 0.1861, 0.9708, 0.6539], ["O", 0.6039, 0.4471, 0.6258], ["Al", 0.4596, 0.7763, 0.7114], ["Al", 0.621, 0.7472, 0.7597], ["O", 0.3041, 0.469, 0.9189], ["O", 0.8416, 0.655, 0.9633], ["Al", 0.2238, 0.9493, 0.8523], ["O", 0.5462, 0.034, 0.6367], ["O", 0.0334, 0.9925, 0.6343], ["O", 0.159, 0.7844, 0.9629], ["O", 0.8107, 0.0727, 0.7264], ["O", 0.2324, 0.7163, 0.9103], ["O", 0.8263, 0.9604, 0.6724], ["O", 0.3252, 0.3579, 0.685], ["Al", 0.6534, 0.8382, 0.8872], ["O", 0.6482, 0.8486, 0.6324], ["O", 0.0386, 0.4403, 0.8254], ["Al", 0.6697, 0.1871, 0.9495], ["O", 0.3673, 0.6618, 0.9611], ["O", 0.9792, 0.1366, 0.8544], ["O", 0.8374, 0.6544, 0.8613], ["O", 0.793, 0.8792, 0.7693], ["O", 0.5317, 0.8147, 0.7782], ["O", 0.1217, 0.1724, 0.9101], ["Al", 0.6385, 0.3666, 0.7044], ["Al", 0.5387, 0.9748, 0.7839], ["O", 0.1946, 0.1051, 0.682], ["O", 0.317, 0.6024, 0.7033], ["Al", 0.2326, 0.2394, 0.6564], ["O", 0.1581, 0.8249, 0.6324], ["O", 0.0472, 0.1891, 0.7617], ["O", 0.0211, 0.3637, 0.9123], ["O", 0.0168, 0.4685, 0.6395], ["O", 0.4909, 0.1602, 0.8221], ["O", 0.2406, 0.9841, 0.9215], ["O", 0.0123, 0.9741, 0.9566], ["O", 0.6099, 0.9637, 0.8772], ["O", 0.3797, 0.9829, 0.7762], ["O", 0.6178, 0.1961, 0.9158], ["Al", 0.9945, 0.306, 0.6517], ["Al", 0.2098, 0.2689, 0.7781], ["Ca", 0.4479, 0.97, 0.9104], ["Al", 0.4922, 0.0719, 0.6699], ["O", 0.6548, 0.0978, 0.6851], ["Al", 0.1555, 0.3443, 0.8989], ["Al", 0.6754, 0.5577, 0.6557], ["O", 0.7109, 0.8132, 0.9612], ["O", 0.5005, 0.2267, 0.6849], ["Al", 0.1728, 0.0819, 0.9358], ["O", 0.7111, 0.6711, 0.9193], ["O", 0.9715, 0.7597, 0.916], ["O", 0.4905, 0.5078, 0.9611]]}, "definitions": "The barrier for holes is the channel's valence edge less the insulator's, and that for electrons is the insulator's conduction edge less the channel's. By our own rule, the glass's valence edge passes over one filled level for every 20 anions, which in oxides usually puts it 0.2 to 0.7 eV under the highest, and with nitrogen can put it further. Its conduction edge passes over up to as many empty levels that are spread over fewer than ten atoms.", "run_times": ["r²SCAN and HSE06 on the channel's crystal (4 atoms): 11 s on 16 vCPUs (Intel Xeon).", "melt, quench and vibrations of the glass with PET-MAD, 6 runs (125 atoms): 3,064 to 3,245 s each on 4 vCPUs (AMD EPYC).", "r²SCAN relaxation of the glass in the DFT code, 6 runs (125 atoms): 121 to 544 s each on 16 vCPUs (AMD EPYC).", "levels of the glass in the DFT code, once with HSE06 and twice with dielectric-dependent PBE0, 6 runs (125 atoms): 179 to 250 s each on 16 vCPUs (AMD EPYC).", "melt and quench of the insulator on the channel with PET-MAD, 10 runs (302 atoms): 828 to 2,886 s each on 16 vCPUs (AMD EPYC, Intel Xeon).", "r²SCAN relaxation of the stack in the DFT code, 10 runs (392 atoms): 295 to 437 s each on 16 vCPUs (AMD EPYC, Intel Xeon)."]}